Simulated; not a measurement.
{"formula": "Sc3IrPd2Al3", "space_group": "P-62m", "property": "relaxed structure and formation energy", "method": {"name": "r²SCAN", "program": "dft", "known_error": "On alloys and other crystals with few anions or none in our tests, it missed measured formation enthalpies by 0.05 eV per atom and volumes by 1.5% on average. Its competing phases and elements may have used any of our builds. Put on one zero, their energies agreed within 0.13 meV per atom in nine of ten, but about one magnetic run in fifty ended in another state."}, "notes": ["A learned potential took the relaxation's first steps, and DFT finished it. No distortion of lower symmetry was looked for, except any that an order of spins or orbitals brings, so the crystal may be unstable against one.", "The values with spin–orbit coupling rest on a further run, with no atom moved. All the others leave it out.", "The hull is built from a list of measured and predicted phases of these elements, in the same method. Most of those were relaxed by a learned potential and then loosely by DFT, which in a few left the potential's cell as it was.", "In our tests the cohesive energies of 22 transition metals missed by 0.4 eV per atom on average, and a compound carries its elements' errors in proportion.", "The states at the Fermi level are averaged over about 0.1 eV.", "Our list of phases has no other structure of this formula, so none was compared."], "values": {"formation_energy_eV_per_atom": -0.926, "energy_above_hull_meV_per_atom": 34, "cohesive_energy_eV_per_atom": 5.17, "band_gap_eV": 0.0, "states_at_fermi_level_per_eV_per_atom": 0.61, "unenhanced_sommerfeld_coefficient_mJ_per_K2_per_mol_of_atoms": 1.44, "density_g_per_cm3": 6.53, "volume_Å3_per_atom": 17.55, "magnetic_order": "none", "formation_energy_with_spin_orbit_eV_per_atom": -0.925, "band_gap_with_spin_orbit_eV": 0.0, "states_at_fermi_level_with_spin_orbit_per_eV_per_atom": 0.61, "dimensions_of_bonding": 3, "is_polar": false, "nearest_neighbours_Å": {"Pd–Al": 2.59, "Ir–Al": 2.6, "Sc–Ir": 2.72}, "neighbours": {"Sc": "1 Ir at 2.72 Å, 4 Pd at 2.88 Å, 6 Al (2 at 3.12 and 4 at 3.13 Å) and 4 Sc at 3.50 Å", "Ir": "6 Al at 2.60 Å and 3 Sc at 2.72 Å", "Pd": "3 Al at 2.59 Å and 6 Sc at 2.88 Å", "Al": "2 Pd at 2.59 Å, 2 Ir at 2.60 Å, 2 Al at 2.77 Å and 6 Sc (2 at 3.12 and 4 at 3.13 Å)"}, "shortest_distances_of_other_pairs_Å": {"Pd–Pd": 3.85}, "lowest_mixture_of_other_formulas": [{"formula": "ScPdAl", "space_group": "Pnma", "share_of_atoms": 0.467, "formation_energy_eV_per_atom": -0.893, "structure_is_by_analogy": true}, {"formula": "Sc6Ir5Al7", "space_group": "P6_3/mcm", "share_of_atoms": 0.4, "formation_energy_eV_per_atom": -1.045, "structure_is_from": "OQMD"}, {"formula": "ScPd2Al", "space_group": "Fm-3m", "share_of_atoms": 0.089, "formation_energy_eV_per_atom": -0.965, "structure_is_from": "the Materials Project"}, {"formula": "ScPd", "space_group": "Pm-3m", "share_of_atoms": 0.044, "formation_energy_eV_per_atom": -0.908, "structure_is_from": "the Materials Project"}], "energy_above_that_mixture_meV_per_atom": 34}, "structure": {"cell": {"a": 6.671, "c": 4.098}, "sites": [["Sc", "3f", 0.4071, 0, 0], ["Ir", "1a", 0, 0, 0], ["Pd", "2d", "1/3", "2/3", 0.5], ["Al", "3g", 0.7607, 0, 0.5]], "relaxed_in": "r²SCAN", "before_relaxation": {"source": "a calculated one from the Open Quantum Materials Database", "space_group": "P-62m", "cell": {"a": 6.889, "c": 3.875}, "sites": [["Sc", "3f", 0.4044, 0, 0], ["Ir", "1a", 0, 0, 0], ["Pd", "2d", "1/3", "2/3", 0.5], ["Al", "3g", 0.7538, 0, 0.5]]}}, "notes_on_the_results": {"notes": ["The formation energy is relative to hcp Sc (ferromagnetic in r²SCAN, unlike the real metal; the moments lower that metal by about 40 meV per Sc atom), fcc Ir, fcc Pd (ferromagnetic in r²SCAN, unlike the real metal; the moments lower that metal by about 10 meV per Pd atom) and fcc Al.", "No lower state came from starting with parallel or opposed spins."]}, "run_times": {"relaxation_and_ground_state": ["The learned potential PET-MAD, first guess at the structure, which DFT may not use (9 atoms): 14 s on 4 vCPUs (AMD EPYC).", "r²SCAN single point, 11 runs: from 9 s (9 atoms, 243 k-points, light settings) to 36 s (18 atoms, 135 k-points, spin-polarised, light settings) on 4 vCPUs (AMD EPYC), summing to 3.1 min.", "r²SCAN single point, 3 runs (18 atoms, spin-polarised, light settings): from 20 s (162 k-points) to 22 s (180 k-points) on 16 vCPUs (AMD EPYC), summing to 64 s.", "r²SCAN relaxation (9 atoms, 324 k-points, 6 steps): 22 s on 4 vCPUs (AMD EPYC).", "r²SCAN relaxation (9 atoms, 768 k-points, 4 steps): 16 s on 16 vCPUs (AMD EPYC).", "r²SCAN single point with band energies (9 atoms, 360 k-points, bands at 134 k-points): 22 s on 4 vCPUs (AMD EPYC).", "r²SCAN single point with density of states (9 atoms, 175 k-points, 1,400-point k-mesh for the density of states): 18 s on 4 vCPUs (AMD EPYC).", "r²SCAN+SOC single point with density of states (9 atoms, 175 k-points, 1,400-point k-mesh for the density of states): 19 s on 16 vCPUs (AMD EPYC).", "Together these used 44 vCPU-minutes."]}}